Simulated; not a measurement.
{"formula": "Nd2Re3B6", "space_group": "C2/c", "property": "orbital make-up of the electronic states", "method": {"name": "r²SCAN, with Löwdin's projections of the states", "program": "our DFT code", "known_error": "In our tests on 61 crystals, our DFT code and VASP agreed within 0.05 eV on a centre and 1 point on a share nine times in ten, but another choice of orbitals often changes a share by 10 to 60% of itself, and typically moves a centre by 0.1 eV, or by 0.3 for an early metal's d and 0.7 for a metal's p."}, "notes": ["Our DFT code projects the states on free atoms' orbitals, made orthogonal by Löwdin's method, and our own script averages over energy, so counts and shares are approximate.", "A shell's centre is the mean energy of the middle 80% of its filled states, over all its element's atoms, and its marks are the means around their 10% and 90% points. Its count includes its share of the bonds, so a formally empty shell has one too.", "Energies are from the Fermi level, and states are counted down to −12 eV, or −17 for Nd 5d and B 2p. A shell may have gaps between its marks, so its centre is a mean and needn't be a level. Weight in a distant band can pull a mark far out, and the centre too.", "Densities of states are of both spins, and are converged to about 5%, except beside narrow peaks and in dips. Those at the Fermi level are averaged over about 0.1 eV, so beside a steep edge they take in its tail.", "The rest of the states lies in shells that aren't named, such as most elements' outer s, or in no orbital, as between the atoms. Most metals' empty p shells aren't projected on, so their neighbours' counts and shares take in part of that weight.", "The d shell of Nd is wide enough to take in part of the neighbours' states, so its weight in the filled states and at the Fermi level can be too high.", "These states are calculated without spin–orbit coupling, which would split Re 5d.", "The remaining notes are on the crystal's structure and ground state.", "Nd is calculated as trivalent, with its 4f electrons held in the core, so their moment and levels are left out. Its PAW file is pslibrary's, regenerated with an added f projector that was set by agreement with VASP.", "The ground state's values with spin–orbit coupling are our DFT code's without it, plus the changes that VASP finds in r²SCAN, since our DFT code can't add it with our PAW files that hold 4f electrons in the core."], "structure": {"cell": {"a": 6.8, "b": 10.61, "c": 7.592, "beta": 91.02}, "sites": [["Nd", "8f", 0.2324, 0.1741, 0.1741], ["Re", "4e", 0, 0.9161, 0.25], ["Re", "8f", 0.1026, 0.408, 0.4123], ["B", "8f", 0.1051, 0.0453, 0.4669], ["B", "8f", 0.1283, 0.2134, 0.5205], ["B", "8f", 0.1972, 0.4543, 0.1322]], "relaxed_in": "r²SCAN", "starting_structure": "a calculated one from the Materials Project"}, "values": {"filled_shells": {"Nd 5d": {"electrons_per_atom": 2.2, "centre_eV": -3.12, "lower_mark_eV": -8.3, "upper_mark_eV": -0.6}, "Re 5d": {"electrons_per_atom": 5.8, "centre_eV": -3.25, "lower_mark_eV": -6.9, "upper_mark_eV": -0.6}, "B 2p": {"electrons_per_atom": 2.4, "centre_eV": -4.43, "lower_mark_eV": -8.8, "upper_mark_eV": -1.5}}, "states_at_the_fermi_level_per_eV_per_atom": 0.39, "mean_states_per_eV_per_atom_in_ranges_from_the_fermi_level": {"−1.5 to 0 eV": 0.41, "−0.3 to 0 eV": 0.48, "0 to 0.3 eV": 0.3, "0 to 1.5 eV": 0.28}, "shares_at_the_fermi_level_percent": {"Re 5d": 61, "B 2p": 17, "Nd 5d": 16, "the rest": 5}, "states_at_the_fermi_level_per_eV_per_atom_of_its_element": {"Nd 5d": 0.35, "Re 5d": 0.87, "B 2p": 0.12}}, "ground_state": {"method": "r²SCAN", "program": "our DFT code", "energy_above_hull_meV_per_atom": 0, "magnetic_order_without_4f_moments": "none"}, "notes_on_the_results": {"notes": ["Within 1.5 eV of the Fermi level the density of states, per eV and atom and averaged over about 0.1 eV, is highest (0.49) at −0.20 eV. Within 1.5 eV of the Fermi level it is lowest (0.22) at +0.40 eV."]}, "run_times": {"this_property": ["Our DFT code, r²SCAN single point with density of states (22 atoms, 180 k-points, 1,296-point k-mesh for the density of states): 81 s on 16 vCPUs (AMD EPYC)."]}}